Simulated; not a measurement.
{"formula": "Na2Cu2ThS4", "space_group": "C2/m", "property": "refractive index and optical absorption", "method": {"name": "r²SCAN by independent particles, moved to HSE06's gap, without excitons, local fields, phonons or spin–orbit coupling", "program": "dft", "known_error": "In our tests on 54 crystals with direct gaps over 1.2 eV, it missed the refractive index measured below the gap by 3% on average, while Abbe numbers were about a quarter too high, and absorption near the edge was often only half the measured."}, "notes": ["The onsets share the error of HSE06's gap. In our tests on 80 compounds of Cu or Ag, HSE06 missed the measured gap by 0.35 eV on average, and was usually too narrow.", "The remaining notes are on the crystal's structure and ground state.", "r²SCAN puts Cu's and Ag's filled d levels too high, so such a compound's gap is typically 0.6 to 1.1 eV too narrow, and can close."], "caution": "Some of these results are doubtful; see the notes after them.", "structure": {"cell": {"a": 14.318, "b": 3.926, "c": 7.429, "beta": 115.57}, "sites": [["Na", "4i", 0.1351, 0, 0.5737], ["Cu", "4i", 0.3171, 0, 0.0119], ["Th", "2a", 0, 0, 0], ["S", "4i", 0.2148, 0, 0.1941], ["S", "4i", 0.4885, 0, 0.2564]], "relaxed_in": "r²SCAN", "starting_structure": "a calculated one, made by putting other elements into a structure from the Materials Project or the Crystallography Open Database and relaxing it with the learned potential PET-OMat"}, "values": {"refractive_index_at_long_wavelengths": 2.4, "electronic_permittivity": 5.78, "refractive_index_at_589_nm": 2.59, "refractive_index_at_589_nm_by_polarisation": {"nearly perpendicular to the ab plane": 2.42, "along b": 2.6, "at 4° from a": 2.72}, "birefringence_at_long_wavelengths": 0.218, "birefringence_at_589_nm": 0.303, "abbe_number": null, "onset_of_direct_absorption_at_1_per_μm_eV": 2.43, "onset_above_band_gap_eV": 0.59, "onset_of_direct_absorption_at_10_per_μm_eV": 3.37, "direct_absorption_at_589_nm_per_μm": 0.19, "efficiency_of_an_ideal_solar_cell_0.5_μm_thick_by_direct_absorption_percent": 12.0}, "ground_state": {"method": "r²SCAN", "program": "dft", "energy_above_hull_meV_per_atom": 28, "magnetic_order": "none"}, "notes_on_the_results": {"notes": ["Every transition is moved up by 0.62 eV, which makes the least direct gap 1.84 eV, as in HSE06. That is also its band gap.", "The transition across r²SCAN's least direct gap, at Γ, is weak: its Kane energy 2|p|²/m is 0.05 eV, as a mean over polarisations. The first transition at that point whose mean Kane energy is 1 eV or more lies 0.83 eV higher.", "Direct absorption that is under 1 per μm, but can still matter in a thick piece, begins at the least direct gap of 1.84 eV.", "Some polarisation reaches 1 per μm at 2.29 eV, and at 2.68 eV all of them do, a spread of 0.39 eV. The first polarisation lies nearly perpendicular to the bc plane and the last along b, 90° apart. In between, the strongest absorption falls back to 1.7 per μm, at 2.67 eV.", "Up to 9 eV, the mean ε₂, smoothed by 0.1 eV, has peaks of 6.9 at 4.4 eV and 7.7 at 7.3 eV.", "Light of 589 nm lies above the direct gap, so the index there is the real part of a complex one, which we haven't tested and which can change fast with the wavelength. The mean index rises by 0.1548 from 656 to 486 nm, for an Abbe number of 10.2, which doesn't count, since the crystal absorbs at or near those wavelengths.", "Sunlight (AM1.5G) offers 18.5 mA/cm² above the band gap of 1.84 eV, of which a film 500 nm thick on a mirror, with no reflection at its front, absorbs 8.6. With only the radiative loss of a perfect absorber with that gap, a film's efficiency would be 12.0%."]}, "run_times": {"this_property": ["HSE06 single point with band energies (9 atoms, 108 k-points, bands at 2 k-points): 19 s on 16 vCPUs (AMD EPYC).", "r²SCAN single point with independent-particle optics (9 atoms, 96 k-points, 48-point k-mesh for the optics, 95 bands, k·p interpolation between the k-points): 74 s on 4 vCPUs (Intel Xeon).", "r²SCAN single point with independent-particle optics (9 atoms, 96 k-points, 1 k-point for the optics, 26 empty bands): 24 s on 4 vCPUs (Intel Xeon).", "Together these used 12 vCPU-minutes."]}}